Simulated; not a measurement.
{"formula": "KHgSb", "space_group": "P6_3/mmc", "property": "band gap", "method": {"name": "HSE06, without phonons or spin–orbit coupling, but for the values that name the coupling", "program": "dft", "known_error": "In our tests HSE06 closed several narrow gaps, of up to 0.3 eV, and an optical one of 0.75 eV. A zero can also be false where the real crystal has a lower symmetry."}, "notes": ["The change that spin–orbit coupling makes to the gap is from HSE06 made self-consistent with it.", "A gap that the coupling opens usually lies between inverted bands.", "The remaining notes are on the crystal's structure and ground state.", "The ground state's two gaps alone don't show whether spin–orbit coupling has inverted the bands."], "caution": "The crystal's structure or ground state is in some doubt; see the notes after the results.", "values": {"band_gap_eV": 0.0, "band_gap_with_spin_orbit_eV": 0.24}, "structure": {"cell": {"a": 4.823, "c": 9.941}, "sites": [["K", "2a", 0, 0, 0], ["Hg", "2c", "1/3", "2/3", 0.25], ["Sb", "2d", "1/3", "2/3", 0.75]], "relaxed_in": "r²SCAN+rVV10", "starting_structure": "a calculated one from the Materials Project"}, "measured": ["The measured band gap is about 0.2 eV, an indirect gap, at 10 K, by angle-resolved photoemission, on a single crystal, taken here to be of the form with space group P6_3/mmc (Liang et al., Physical Review B, 2017).", "Another published value of the band gap is 0.46 eV, with potassium dosed on the surface, at 30 K, by angle-resolved photoemission, on a single crystal, taken here to be of the form with space group P6_3/mmc (Ma et al., Science Advances, 2017).", "A measured gap includes the effects of vibrations and of spin–orbit coupling, which usually narrow it, and an optical one is lower again by the exciton's binding. Where the gap is indirect, a value that isn't said to be direct or indirect may be the lowest direct gap."], "ground_state": {"method": "r²SCAN+rVV10", "program": "dft", "energy_above_hull_meV_per_atom": 0, "band_gap_eV": 0.0, "band_gap_with_spin_orbit_eV": 0.17, "magnetic_order": "none"}, "notes_on_the_results": {"notes": ["The valence and conduction bands overlap, by at least 0.09 eV.", "The remaining notes are on the crystal's structure and ground state.", "The ground state's bands, in r²SCAN+rVV10, touch or overlap only slightly, and that functional can close a real gap."]}, "run_times": {"this_property": ["HSE06 single point with band energies (6 atoms, 108 k-points, bands at 3 k-points): 20 s on 16 vCPUs (AMD EPYC).", "HSE06+SOC single point with band energies, 2 runs (6 atoms, 108 k-points, bands at 3 k-points): 3.0 to 4.8 min each on 32 vCPUs (Intel Xeon).", "Together these used 4.2 vCPU-hours."]}}